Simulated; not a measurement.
{"formula": "CaF2", "space_group": "Fm-3m", "property": "the elastic constants, and the bulk, shear and Young's moduli", "method": {"name": "small strains, starting from the crystal as relaxed in vdW-DF-cx", "program": "VASP 6.6.1", "run_in": "vdW-DF-cx", "as_run": ["VASP strained the relaxed crystal, in vdW-DF-cx."], "in_general": "The cell is strained slightly along each independent direction, its atoms are relaxed, and the elastic constants are read from the stresses, in the ground state's own method and magnetic order. The moduli are Hill's means for a dense polycrystal at 0 K. They say how a perfect crystal gives at first, and nothing of when it yields or breaks. Our DFT code, VASP or ABINIT gives the forces and stresses, and our own scripts fit the constants to them. Outside our DFT code they also relax the atoms, and they correct VASP's stress for its cutoff."}, "notes": ["VASP strained the relaxed crystal, in vdW-DF-cx."], "values": {"bulk_modulus_in_GPa": 83, "shear_modulus_in_GPa": 41, "Young's_modulus_in_GPa": 106}, "structure": {"cell": {"a": 5.444}, "sites": [["Ca", "4a", 0, 0, 0], ["F", "8c", 0.25, 0.25, 0.25]], "relaxed_in": "vdW-DF-cx", "starting_structure": "a measured one from the Crystallography Open Database"}, "notes_on_the_results": {"notes": ["Elastic constants in GPa (atoms relaxed under strains of about 1%): C₁₁ = 162, C₁₂ = 42.9, C₄₄ = 32.1.", "A polycrystal, by Hill's mean: bulk modulus 82.7 GPa, shear modulus 41.3 GPa, Young's modulus 106 GPa, Poisson's ratio 0.29."]}, "run_times": {"this_calculation": ["The learned potential PET-OMat, finite-difference Hessian to precondition DFT's relaxation, 2 runs (3 atoms): 8 to 10 s each on 4 vCPUs (AMD EPYC).", "VASP, vdW-DF-cx relaxation in a fixed cell for the elastic constants, 2 runs (3 atoms, 432 k-points, 2 steps): 33 to 36 s each on 16 vCPUs (AMD EPYC).", "Together these used 20 vCPU-minutes."]}}